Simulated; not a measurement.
{"formula": "Ag5PS4Cl2", "space_group": "Amm2", "property": "Seebeck coefficient against doping and temperature", "of": {"carriers": "electrons"}, "method": {"name": "Boltzmann equation at a constant relaxation time, on r²SCAN's bands with spin–orbit coupling", "program": "The DFT code and BoltzTraP2 26.3.1", "known_error": "In our only tests with gaps over 1 eV in r²SCAN, on three oxides and TiCoSb, whose gaps reach 2.2 eV, it fell short of all 14 measured coefficients, typically by a third."}, "notes": ["BoltzTraP2 interpolated the bands from 188 k-points that symmetry leaves distinct, and misses further points near the edges by about 1 meV.", "Each mass is that of one parabolic band with as many electrons and the same conductivity or Seebeck coefficient.", "The values without an axis are for grains of all orientations side by side.", "While one sign of carrier conducts, the coefficient depends on how the relaxation time changes with energy, and not on its length. The second set of values has scattering in proportion to the density of states, which in doped crystals missed measurements by more, nearly always falling short, and sometimes had the wrong sign.", "The highest power factor is sought among the dopings of 10¹⁷ to 10²¹ per cm³ that give the coefficient the carriers' own sign, and leave the Fermi level within 0.5 eV of the gap.", "Doping only moves the Fermi level in the static crystal's bands, which is crude at 10²¹ per cm³. Phonon drag and polarons are left out, and whether the crystal can be so doped or so heated isn't calculated.", "The remaining notes are on the crystal's structure and ground state.", "r²SCAN puts Cu's and Ag's filled d levels too high, so such a compound's gap is typically 0.6 to 1.1 eV too narrow, and can close."], "caution": "Some of these results are doubtful; see the notes after them.", "structure": {"cell": {"a": 7.419, "b": 11.22, "c": 6.211}, "sites": [["Ag", "2a", 0, 0, 0], ["Ag", "8f", 0.2803, 0.1945, 0.4562], ["P", "2b", 0.5, 0, 0.0547], ["S", "4c", 0.272, 0, 0.2467], ["S", "4e", 0.5, 0.1463, 0.8524], ["Cl", "4d", 0, 0.1698, 0.7053]], "relaxed_in": "r²SCAN", "starting_structure": "a measured one from the Crystallography Open Database"}, "values": {"net_doping_per_cm3": [1e+18, 1e+19, 1e+20, 1e+21], "seebeck_coefficient_microvolt_per_K": {"300 K": [-323, -144, -39, null], "600 K": [-414, -223, -76, null], "900 K": [-469, -275, -109, null]}, "seebeck_coefficient_with_scattering_by_density_of_states_microvolt_per_K": {"300 K": [-272, -104, -17, null], "600 K": [-360, -173, -38, null], "900 K": [-412, -219, -59, null]}, "seebeck_coefficient_by_axis_microvolt_per_K": {"a": {"300 K": [-323, -143, -39, null], "600 K": [-414, -223, -76, null], "900 K": [-468, -274, -109, null]}, "b": {"300 K": [-323, -144, -39, null], "600 K": [-414, -223, -76, null], "900 K": [-469, -275, -110, null]}, "c": {"300 K": [-323, -144, -39, null], "600 K": [-415, -224, -77, null], "900 K": [-469, -275, -109, null]}}, "conductivity_over_relaxation_time_1e18_per_ohm_m_s": {"300 K": [0.1, 1.0, 8.6, null], "600 K": [0.098, 0.96, 8.4, null], "900 K": [0.092, 0.91, 8.0, null]}, "conductivity_over_relaxation_time_by_axis_1e18_per_ohm_m_s": {"a": {"300 K": [0.087, 0.85, 7.1, null], "600 K": [0.082, 0.8, 6.9, null], "900 K": [0.077, 0.75, 6.6, null]}, "b": {"300 K": [0.13, 1.3, 11, null], "600 K": [0.12, 1.2, 11, null], "900 K": [0.12, 1.1, 10, null]}, "c": {"300 K": [0.094, 0.92, 7.8, null], "600 K": [0.089, 0.87, 7.6, null], "900 K": [0.083, 0.82, 7.3, null]}}, "fermi_level_above_the_conduction_band_bottom_eV": {"300 K": [-0.03, 0.05, 0.26, null], "600 K": [-0.12, 0.02, 0.26, null], "900 K": [-0.23, -0.04, 0.24, null]}, "conductivity_mass_in_electron_masses": {"300 K": [0.27, 0.28, 0.33, null], "600 K": [0.29, 0.29, 0.34, null], "900 K": [0.31, 0.31, 0.35, null]}, "seebeck_mass_in_electron_masses": {"300 K": [0.26, 0.27, 0.28, null], "600 K": [0.27, 0.27, 0.28, null], "900 K": [0.28, 0.28, 0.29, null]}, "highest_power_factor_over_relaxation_time_1e10_W_per_m_K2_s": {"300 K": 2.1, "600 K": 5.7, "900 K": 9.9}, "doping_at_that_power_factor_per_cm3": {"300 K": 1e+19, "600 K": 3e+19, "900 K": 6e+19}, "seebeck_coefficient_at_that_power_factor_microvolt_per_K": {"300 K": -134, "600 K": -137, "900 K": -142}, "gap_of_these_bands_eV": 1.81}, "ground_state": {"method": "r²SCAN", "program": "dft", "energy_above_hull_meV_per_atom": 0, "magnetic_order": "none"}, "notes_on_the_results": {"notes": ["The bands have a gap of 1.81 eV, against a gap of 1.83 eV without spin–orbit coupling.", "Within 0.3 eV of their bottom, the conduction bands have minima at Γ (one valley).", "A null Seebeck coefficient at one doping is where the Fermi level would lie over 0.5 eV beyond the gap, which wasn't calculated."]}, "run_times": {"this_property": ["r²SCAN+SOC single point with band energies, 3 runs (12 atoms, 45 k-points): from 19 s (bands at 36 k-points) to 42 s (bands at 113 k-points) on 16 vCPUs (AMD EPYC), summing to 99 s.", "BoltzTraP2, band interpolation and Boltzmann transport (12 atoms, 18 bands, 188 irreducible k-points): 8 s on 4 vCPUs (AMD EPYC).", "BoltzTraP2, band interpolation and search for valleys (12 atoms, 18 bands, 188 irreducible k-points): 2 s on 4 vCPUs (Intel Xeon).", "Together these used 27 vCPU-minutes."]}}